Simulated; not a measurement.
{"formula": "ScRhIrAl", "space_group": "F-43m", "property": "plasma frequency and Fermi velocity", "method": {"name": "r²SCAN", "program": "The DFT code and BoltzTraP2 26.3.1", "known_error": "In our tests on 28 metals, its plasma frequencies missed the measured ones by 13% in the median and were mostly too high, most of all in the magnets Fe and FeSn, at 1.7 and 2.6 times the measured."}, "notes": ["BoltzTraP2 interpolated the bands from 752 irreducible k-points. The sums over the Fermi surface are at 300 K, without spin–orbit coupling. The plasma frequency is Drude's, unscreened. All electrons are taken to have one mean free path λ, which isn't calculated. Correlations that make electrons heavier are left out."], "values": {"plasma_frequency_eV": 2.53, "rms_fermi_velocity_1e5_m_per_s": 6.54, "resistivity_times_mean_free_path_1e-16_ohm_m2": 52.1}, "structure": {"cell": {"a": 6.194}, "sites": [["Sc", "4a", 0, 0, 0], ["Rh", "4c", 0.25, 0.25, 0.25], ["Ir", "4d", 0.75, 0.75, 0.75], ["Al", "4b", 0.5, 0.5, 0.5]], "relaxed_in": "r²SCAN", "starting_structure": "a calculated one from the Alexandria database"}, "ground_state": {"method": "r²SCAN", "program": "dft", "energy_above_hull_meV_per_atom": 13, "magnetic_order": "none"}, "notes_on_the_results": {"notes": ["On their own k-mesh, these sums have 0.085 states per eV and atom at the Fermi level."]}, "run_times": {"this_property": ["r²SCAN single point with band energies, 7 runs (4 atoms, 9×9×9 k-mesh): from 8 s (bands at 56 k-points) to 18 s (bands at 752 k-points) on 4 vCPUs (AMD EPYC), summing to 79 s.", "BoltzTraP2, band interpolation and Boltzmann transport, 4 runs (4 atoms, 5 bands): from 8 s (56 irreducible k-points) to 14 s (752 irreducible k-points) on 4 vCPUs (AMD EPYC), summing to 42 s.", "Together these used 8.1 vCPU-minutes."]}}